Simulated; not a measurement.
{"formula": "LiSc3Cl8", "space_group": "R-3m", "property": "one free layer's structure and bands, and the energy to peel it off the crystal", "method": {"name": "r²SCAN+rVV10", "program": "dft", "known_error": "Layers with moments or a Hubbard U are all but untested against measurement, and in our tests of r²SCAN+rVV10 on others its exfoliation energies lay within the wide scatter of measurements for three crystals and 35% under the one measurement for a fourth, and of gapless layers only graphene has been compared, whose work function it put 0.3 eV too low."}, "notes": ["The layer's values leave out spin–orbit coupling.", "The free layer keeps the order of spins that it has within the crystal, though the crystal as a whole is antiferromagnetic, and no other was tried.", "Without a Hubbard U, r²SCAN can turn an insulating oxide or halide with moments into a metal, so the real layer may have a gap.", "The shortest contact between the crystal's layers is Cl–Cl.", "The layer was relaxed with about 14 Å of vacuum between its images, keeping its symmetry, and wasn't tested for distortions or unstable vibrations. Its cell is converged to about 0.3% by its stress, with any steps made between relaxations in fixed cells.", "The space group and the ground state are the bulk crystal's, as are the sizes of the errors in the later notes, though their warnings about the method hold for the layer too.", "The remaining notes are on the crystal's structure and ground state.", "Without a U, r²SCAN+rVV10 can turn an insulating oxide or halide with moments into a metal.", "r²SCAN+rVV10 can give a metal moments that are too large, or that the real one lacks, and can choose the wrong order."], "caution": "The crystal's structure or ground state is in some doubt; see the notes after the results.", "structure": {"free_layer": {"layer_group_in_its_standard_setting": "p-3m1", "cell": {"a": 7.253, "b": 7.253, "gamma": 120.0}, "columns": ["element", "x", "y", "height_Å", "moment_within_its_sphere_μB"], "atoms": [["Li", 0.0, 0.0, 0.0, 0.0], ["Sc", 0.0, 0.5, 0.0, 0.41], ["Sc", 0.5, 0.0, 0.0, 0.41], ["Sc", 0.5, 0.5, 0.0, 0.41], ["Cl", 0.3333, 0.6667, -1.511, 0.02], ["Cl", 0.3327, 0.1663, -1.428, 0.0], ["Cl", 0.8337, 0.1663, -1.428, 0.0], ["Cl", 0.8337, 0.6673, -1.428, 0.0], ["Cl", 0.1663, 0.3327, 1.428, 0.0], ["Cl", 0.1663, 0.8337, 1.428, 0.0], ["Cl", 0.6673, 0.8337, 1.428, 0.0], ["Cl", 0.6667, 0.3333, 1.511, 0.02]], "relaxed_in": "r²SCAN+rVV10"}, "bulk_crystal": {"cell": {"a": 7.253, "c": 17.809}, "sites": [["Li", "3a", 0, 0, 0], ["Sc", "9e", 0.5, 0, 0], ["Cl", "6c", 0, 0, 0.2489], ["Cl", "18h", 0.1662, 0.8338, 0.0801]], "relaxed_in": "r²SCAN+rVV10", "starting_structure": "a calculated one from the Alexandria database"}}, "values": {"exfoliation_energy_meV_per_Å2": 12.4, "exfoliation_energy_meV_per_atom": 47, "layer_band_gap_eV": 0.0, "layer_states_at_fermi_level_per_eV_per_atom": 0.23, "layer_gap_of_one_spin_eV": 4.89, "layer_work_function_eV": 3.9, "layer_magnetic_order": "ferromagnetic", "layer_net_moment_μB_per_formula_unit": 2.0, "layer_thickness_between_outermost_nuclei_Å": 3.02, "layer_strain_when_freed_percent": {"least": -0.1, "greatest": 0.1}, "layer_spacing_in_the_crystal_Å": 5.94, "shortest_contact_between_layers_Å": 3.66}, "ground_state": {"method": "r²SCAN+rVV10", "program": "dft", "energy_above_hull_meV_per_atom": 0, "magnetic_order": "antiferromagnetic", "kind_of_order_is_decided_in_this_method": false}, "notes_on_the_results": {"notes": ["The layer is a half-metal, whose Fermi level lies in the gap of one spin.", "The remaining notes are on the crystal's structure and ground state.", "The crystal's relaxation began in space group C2/m with 12 atoms in the primitive cell, and ended within 0.03 Å of the higher symmetry of space group R-3m.", "The magnetic order is undecided, since the lowest states are too close to rank with confidence."]}, "run_times": {"this_property": ["r²SCAN+rVV10 single point, 8 runs (spin-polarised): from 10 s (12 atoms, 64 k-points, cell with vacuum) to 2.9 min (24 atoms, 384 k-points) on 16 vCPUs (AMD EPYC), summing to 13 min.", "r²SCAN+rVV10 relaxation in a fixed cell (12 atoms, 64 k-points, spin-polarised, cell with vacuum, 4 steps): 17 s on 16 vCPUs (AMD EPYC).", "r²SCAN+rVV10 single point with band energies, 2 runs (12 atoms, 64 k-points, spin-polarised, cell with vacuum): 14 s (bands at 17 k-points) and 68 s (bands at 54 k-points) on 16 vCPUs (Intel Xeon).", "Together these used 3.8 vCPU-hours."]}}